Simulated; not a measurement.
{"formula": "BaSi(PO4)2", "space_group": "C2/m", "property": "point defect", "of": {"defect": "K on Ba's site"}, "method": {"name": "DD-RSH-CAM supercell at one k-point, with the atoms held where r²SCAN left them after a search in PBEsol, and corrected for its size", "program": "VASP 6.6.1, with our DFT code for the band gap and the permittivities, and pydefect 0.10.1 for the correction", "known_error": "Four deep acceptors' levels were 0.4 to 1.2 eV deeper than measured."}, "notes": ["Charges from +1 to −1 were calculated, in a supercell of 96 atoms whose images lie 10.5 Å apart. There, at one mean-value k-point, away from Γ, VASP relaxed eight defect structures with PBEsol, and then, with r²SCAN, the best at each charge that the defect held. A relaxation stops, often at its first step in the second functional, once it is predicted to gain under 4 meV more in the first or 8 meV in the second, and that gain is counted. One that runs out of steps may have up to 50 meV left. The size correction (after Kumagai and Oba) uses a static permittivity of 7.1 to 9.3 by axis.", "Only the nearest neighbours are listed, so longer bonds may be left out.", "In our tests on nine oxides of Zn, Cd or main-group metals, DD-RSH-CAM's gap was always wider than the measured one, by 0.7 eV on average. So this gap may be too wide, and levels may lie nearer one edge or both than is given.", "The remaining notes are on the crystal's structure and ground state.", "The gap in r²SCAN is typically 20 to 30% too narrow, by our tests."], "caution": "Some of these results are doubtful; see the notes after them.", "structure": {"cell": {"a": 7.902, "b": 4.974, "c": 7.658, "beta": 94.73}, "sites": [["Ba", "2a", 0, 0, 0], ["Si", "2c", 0, 0, 0.5], ["P", "4i", 0.3658, 0, 0.6909], ["O", "4i", 0.2171, 0, 0.5524], ["O", "4i", 0.3203, 0, 0.8793], ["O", "8j", 0.0233, 0.2478, 0.3348]], "relaxed_in": "r²SCAN", "starting_structure": "a calculated one from the Open Quantum Materials Database"}, "values": {"host_band_gap_eV": 9.9, "stable_charges": [0, -1], "further_charges_may_be_stable": true, "transition_levels": [{"charges": "0/-1", "above_valence_band_eV": 2.0, "below_conduction_band_eV": 7.9}]}, "ground_state": {"method": "r²SCAN", "program": "our DFT code", "energy_above_hull_meV_per_atom": 0, "magnetic_order": "none"}, "notes_on_the_results": {"notes": ["VASP then ran DD-RSH-CAM on two of the defect's structures and on the perfect cell, with the atoms held. Those are the states that were stable in r²SCAN or might become so, and the hybrid hasn't tested any other charge. The valence-band top is the perfect cell's highest level, moved by r²SCAN's step from its k-point to the true top, and the gap of 9.9 eV is DD-RSH-CAM's by our DFT code. DD-RSH-CAM's share of exact exchange falls from 100% at short range to 37% at long range, which is the inverse of the crystal's electronic permittivity, and is half way between at 0.3 Å.", "As the Fermi level rises through the gap, the defect's charge goes from 0 to −1. (0/−1) lies 2.00 eV above the valence-band top and 7.90 eV below the conduction-band bottom. No positive state was found to be stable in the gap (but no starting structure put a second hole into the first one's distortion).", "Counting from the valence-band top, the study from r²SCAN's energies, in HSE06's gap of 7.4 eV, has (0/−1) at 1.21 eV. That puts (0/−1) 6.19 eV below HSE06's conduction-band bottom. That study's energy at a charge of 0 isn't plain r²SCAN's, whose self-interaction tends to spread a carrier. The trapped hole's energy is taken from its orbital, as calculated in the same structure without that carrier.", "At a charge of −1, it has 10 O at 2.82 to 3.07 Å, where Ba had 10 O at 2.77 to 2.97 Å. At a charge of 0, with one unpaired electron and 79% of the atoms' spin on one O, it has 10 O at 2.74 to 3.15 Å, where Ba had 10 O at 2.77 to 2.97 Å.", "At a charge of 0, DD-RSH-CAM leaves a force of 2.8 eV/Å, net of any in the perfect cell, on an atom, so that state might gain up to some tenths of an eV by relaxing. With self-interaction taken out, the study in r²SCAN traps a hole 1.21 eV from the valence-band top, at a charge of 0. Methods can differ by half an eV or more on such a carrier, even on one structure."]}, "run_times": {"this_property": ["Our DFT code, r²SCAN DFPT permittivity and Born charges with their ground state (12 atoms, 64 k-points, further k-points of its own for the field's response): 9 s on 16 vCPUs (AMD EPYC).", "Our DFT code, RPA@r²SCAN dielectric matrix at one q-point with its ground state (12 atoms, 3 k-points, 1,346 empty bands, 150 eV screening cutoff): 17 s on 16 vCPUs (AMD EPYC).", "Our DFT code, DD-RSH-CAM single point (12 atoms, 36 k-points): 27 s on 16 vCPUs (AMD EPYC).", "Our DFT code, DD-RSH-CAM's screened stand-in single point with band energies (12 atoms, 36 k-points, bands at 2 k-points): 41 s on 16 vCPUs (AMD EPYC).", "Our DFT code, r²SCAN single point (12 atoms, 64 k-points): 7 s on 4 vCPUs (AMD EPYC).", "Our DFT code, HSE06 single point with band energies (12 atoms, 36 k-points, bands at 2 k-points): 30 s on 16 vCPUs (AMD EPYC).", "Our DFT code, r²SCAN single point with band energies (12 atoms, 147 k-points, bands at 4 k-points): 12 s on 4 vCPUs (AMD EPYC).", "Our DFT code, r²SCAN DFPT Γ-point phonons, permittivity and Born charges with their ground state (12 atoms, 64 k-points, further k-points of its own for the field's response): 18 s on 16 vCPUs (AMD EPYC).", "pydefect, finite-size charge corrections, 15 runs: 2 to 5 s each on 4 vCPUs (AMD EPYC), summing to 48 s.", "Its runs, timed or not, include those on the perfect crystal, and the semilocal search for the defect's structures."]}}